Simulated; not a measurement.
{"formula": "PrAuSn", "space_group": "P6_3mc", "property": "Mössbauer parameters", "of": {"nucleus": "119Sn"}, "method": {"name": "r²SCAN", "program": "our DFT code", "known_error": "In our tests its isomer shifts missed 27 measured ones by 0.12 mm/s on average, and its splittings were typically a quarter off, and too large for tin(II)."}, "notes": ["The parameters are for atoms at rest. Velocities are for the γ ray of 23.87 keV. The splitting has the sign of eQVzz, for the excited level's tabulated quadrupole moment Q of −132 mb (Stone, IAEA, INDC(NDS)-0833, 2021).", "The isomer shift is against CaSnO₃ or SnO₂, from the density at the nucleus by a straight line that is fitted to the measured shifts of 27 sites. How well it ranks similar crystals hasn't been tested. Any hyperfine field from the 4f moments of Pr is left out.", "Spin–orbit coupling is left out, which can move the gradients at and beside Au and Sn. In our tests it moved some heavy elements' by next to nothing, and Bi's in Bi₂Se₃ by over half.", "The remaining notes are on the crystal's structure and ground state.", "A real form can lie above another if it is made at high pressure or temperature. DFT can also misrank two forms, as r²SCAN puts rutile above anatase, and hcp Co above bcc.", "Pr is calculated as trivalent, with its 4f electrons held in the core, so their moment and levels are left out. Its PAW file is pslibrary's, regenerated with an added f projector that was set by agreement with VASP.", "The ground state's values with spin–orbit coupling are our DFT code's without it, plus the changes that VASP finds in r²SCAN, since our DFT code can't add it with our PAW files that hold 4f electrons in the core."], "structure": {"cell": {"a": 4.756, "c": 7.803}, "sites": [["Pr", "2a", 0, 0, 0], ["Au", "2b", "1/3", "2/3", 0.188], ["Sn", "2b", "1/3", "2/3", 0.7751]], "relaxed_in": "r²SCAN", "starting_structure": "a calculated one from the Materials Project"}, "values": {"sites": {"Sn": {"isomer_shift_mm_per_s": 1.82, "quadrupole_splitting_mm_per_s": -0.6, "Vzz_1e21_V_per_m2": 7.24, "asymmetry": 0, "Vzz_axis": "along c"}}}, "ground_state": {"method": "r²SCAN", "program": "our DFT code", "energy_above_hull_meV_per_atom": 14, "magnetic_order_without_4f_moments": "none"}, "notes_on_the_results": {"notes": ["By Löwdin's projections, Sn's valence shell holds 1.44 s and 3.22 p electrons, of which the p orbital along the axis of Vzz holds 1.02 electrons, and the two across it 1.10 each on average. These counts move charge from anions to cations, so they compare only between sites with like neighbours, and to about 0.03 electron. In our tests an imbalance of under 0.2 electron followed the gradient poorly. In a few test crystals an s electron was worth about +3.6 mm/s of shift, and a p electron −0.4.", "The remaining notes are on the crystal's structure and ground state.", "The crystal lies 14 meV per atom above another structure of this formula, one built by analogy with a form of SmAuSn, in space group F-43m."]}, "run_times": {"this_property": ["Our DFT code, r²SCAN single point with electric field gradients (6 atoms, 3,179 k-points): 13 s on 16 vCPUs (AMD EPYC).", "Our DFT code, r²SCAN single point with electric field gradients (6 atoms, 1,568 k-points): 29 s on 4 vCPUs (AMD EPYC).", "Our DFT code, r²SCAN single point (6 atoms, 847 k-points): 22 s on 4 vCPUs (AMD EPYC).", "Together these used 6.9 vCPU-minutes."]}}